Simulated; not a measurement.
{"formula": "Hf3ZrO8", "space_group": "I-42m", "property": "point defect", "of": {"defect": "Nb on Hf's site", "site": ["Hf", "2a", 0, 0, 0]}, "method": {"name": "DD-RSH-CAM supercell at one k-point, with the atoms relaxed from where r²SCAN left them after a search in PBEsol, and corrected for its size, with r²SCAN's changes of energy in a larger supercell of 144 atoms", "program": "VASP 6.6.1, with our DFT code for the band gap and the permittivities, and pydefect 0.10.1 for the correction", "known_error": "Seventeen donors' levels were 0.19 eV from measured ones on average, but the six deeper than 0.1 eV were 0.4 off and the worst 1.7; those tests had no larger supercell and no relaxation in the hybrid."}, "notes": ["Where Nb has a partly filled d or f shell, its levels are less sure, since its starting structures and spins are r²SCAN's, and a hybrid too can misplace such a shell.", "Each charge's spin was chosen in PBEsol, at a k-point that splits degenerate levels, so a higher one may be the true one. Only the nearest neighbours are listed, so longer bonds may be left out. An element's sites are numbered in the order in which the structure lists them.", "The remaining notes are on the crystal's structure and ground state.", "The gap in r²SCAN is typically 20 to 30% too narrow, by our tests."], "structure": {"cell": {"a": 5.067, "c": 10.419}, "sites": [["Hf", "2a", 0, 0, 0], ["Hf", "4d", 0, 0.5, 0.25], ["Zr", "2b", 0, 0, 0.5], ["O", "8i", 0.2487, 0.2487, 0.0985], ["O", "8i", 0.2498, 0.2498, 0.3478]], "relaxed_in": "r²SCAN", "starting_structure": "an ordered model of a disordered alloy, made by putting other elements into a structure from the Materials Project or the Crystallography Open Database and relaxing it with the learned potential PET-OMat"}, "values": {"host_band_gap_eV": 7.21, "stable_charges": [1, 0, -1], "transition_levels": [{"charges": "+1/0", "above_valence_band_eV": 4.39, "below_conduction_band_eV": 2.82}, {"charges": "0/-1", "above_valence_band_eV": 4.94, "below_conduction_band_eV": 2.27}], "capture_of_a_carrier": {"charge_before": 0, "captures": "hole", "zero_phonon_line_eV": 4.39, "relaxation_energy_eV": 1.2, "mean_phonon_energy_meV": 72, "huang_rhys_factor": 16.7, "classical_barrier_to_nonradiative_capture_eV": 2.11, "emission_peak_if_radiative_eV": 3.19, "emission_width_at_300_K_eV": 0.74}}, "ground_state": {"method": "r²SCAN", "program": "our DFT code", "energy_above_hull_meV_per_atom": 43, "magnetic_order": "none"}, "notes_on_the_results": {"notes": ["Charges from +1 to −1 were calculated, in a supercell of 60 atoms whose images lie 9.6 Å apart. There, at one mean-value k-point, away from Γ, VASP relaxed 21 defect structures with PBEsol, and then, with r²SCAN, the best at each charge that the defect held. A relaxation stops, often at its first step in the second functional, once it is predicted to gain under 4 meV more in the first or 8 meV in the second, and that gain is counted. One that runs out of steps may have up to 50 meV left. The size correction (after Kumagai and Oba) uses a static permittivity of 17 to 129 by axis. Each of two sites of Hf had its own search through the charges. The numbers here are for the site Hf1, on which the defect costs least in r²SCAN, to within 0.05 eV, at a charge of 0.", "VASP then relaxed the perfect cell and three of the defect's structures in DD-RSH-CAM, on the same lattice. The perfect cell's atoms moved by up to 0.02 Å, which gained 0.05 eV, and the defect's structures were given the same moves beforehand. The valence-band top is the perfect cell's highest level, moved by r²SCAN's step from its k-point to the true top. The gap of 7.21 eV is DD-RSH-CAM's by our DFT code on r²SCAN's structure, plus the 0.05 eV by which relaxing widened it at the cell's k-point. These values leave out spin–orbit coupling, which hardly changes the ground state's gap. DD-RSH-CAM's share of exact exchange falls from 100% at short range to 21% at long range, which is the inverse of the crystal's electronic permittivity, and is half way between at 0.3 Å. Where a band edge is made of d levels whose shell isn't full, DD-RSH-CAM's gap can be far too wide: by 1 to 3 eV in the monoxides from MnO to NiO (Liu et al., 2020, J. Phys.: Condens. Matter 32, 015502). In our tests it is 0.7 eV too wide in TiO₂, whose shell is empty, and in LiCoO₂, whose cobalt has no moment, it is 6.5 eV where HSE06 gives 4.2.", "With r²SCAN, VASP also relaxed the states that are stable or nearly so in a larger supercell, of 144 atoms whose images lie 11.9 Å apart, and corrected them likewise. That changed their energies by +0.01 eV at +1, 0.00 eV at 0 and +0.04 eV at −1. DD-RSH-CAM wasn't run in that cell, and its energies at those charges are given the same changes.", "As the Fermi level rises through the gap, the defect's charge goes from +1 to 0, then −1. (+1/0) lies 4.39 eV above the valence-band top and 2.82 eV below the conduction-band bottom. (0/−1) lies 4.94 eV above the valence-band top and 2.27 eV below the conduction-band bottom.", "Counting from the valence-band top, the study from r²SCAN's energies, in HSE06's gap of 6.2 eV, has (+1/0) at 4.03 eV; (0/−1) at 4.44 eV. That puts (+1/0) 2.13 eV and (0/−1) 1.71 eV below HSE06's conduction-band bottom.", "At a charge of +1, it has 8 O at 1.92 to 2.49 Å, where Hf had 8 O at 2.04 to 2.42 Å. At a charge of 0, with one unpaired electron and 95% of the atoms' spin on one Nb, it has 8 O at 2.02 to 2.47 Å, where Hf had 8 O at 2.04 to 2.42 Å. At a charge of −1, with two unpaired electrons and 94% of the atoms' spin on one Nb, it has 8 O at 2.14 to 2.44 Å, where Hf had 8 O at 2.04 to 2.42 Å.", "The defect's own relaxation in DD-RSH-CAM gained 0.01 eV at +1, 0.02 eV at 0 and 0.01 eV at −1.", "At a charge of 0 the defect can capture a hole from the valence-band top, which frees 4.39 eV. The atoms then move, by 3.1 amu^½ Å in mass-weighted distance, and give 1.20 eV to phonons, so the emission peaks at 3.19 eV. Of that relaxation, 0.46 eV is the correction for the cell's size, mostly for the ions' polarisation beyond it. The motion and its forces are only those within the cell. By the forces that set off that motion, the phonons' mean energy is 72 meV, and so the Huang–Rhys factor is 17. That makes the band 0.69 eV wide at half its height in the cold, and 0.74 eV at 300 K. The two states' parabolas cross 2.1 eV up, which is the classical barrier to capture without light. Any error in DD-RSH-CAM's gap passes into these energies. Stiff modes rule the phonons' mean energy, so the Huang–Rhys factor is a lower bound. This hybrid's light wasn't checked against measurement.", "The levels on the other site are only for information, and are from r²SCAN's energies in the first supercell, counted from HSE06's valence-band top. On Hf2 it costs 0.05 eV more in mid-gap, and has (+1/0) at 4.02 eV; (0/−1) at 4.34 eV."]}, "run_times": {"this_property": ["Our DFT code, r²SCAN DFPT permittivity and Born charges with their ground state (12 atoms, 75 k-points, further k-points of its own for the field's response): 15 s on 4 vCPUs (AMD EPYC).", "Our DFT code, RPA@r²SCAN dielectric matrix at one q-point with its ground state (12 atoms, 9 k-points, 1,200 empty bands, 150 eV screening cutoff): 35 s on 16 vCPUs (AMD EPYC).", "Our DFT code, DD-RSH-CAM single point (12 atoms, 75 k-points): 39 s on 16 vCPUs (AMD EPYC).", "Our DFT code, DD-RSH-CAM's screened stand-in single point with band energies (12 atoms, 75 k-points, bands at 6 k-points): 96 s on 16 vCPUs (AMD EPYC).", "Our DFT code, HSE06 single point with band energies (12 atoms, 75 k-points, bands at 6 k-points): 74 s on 16 vCPUs (AMD EPYC).", "Our DFT code, r²SCAN single point with band energies (12 atoms, 147 k-points, bands at 4 k-points): 9 s on 4 vCPUs (AMD EPYC).", "Our DFT code, r²SCAN DFPT Γ-point phonons, permittivity and Born charges with their ground state (12 atoms, 75 k-points, further k-points of its own for the field's response): 20 s on 16 vCPUs (AMD EPYC).", "pydefect, finite-size charge corrections, 25 runs: 2 to 4 s each on 4 vCPUs, summing to 63 s.", "Its runs, timed or not, include those on the perfect crystal, and the semilocal search for the defect's structures."]}}